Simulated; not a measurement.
{"step": "Al(CH3CH(CH2)CH3)3* → Al(CH3CH(CH2)CH3)2* + CH3CH(CH2)CH3*", "covered_by": "Cl*, 14 in the cell, or 6.9 a nm²", "abbreviations": {"CH3CH(CH2)CH3": "isobutyl, C4H9"}, "face": "Al₃Sc(111)", "about": "Part of a network of reactions for the thermal atomic layer deposition of Al3Sc on itself. The slab was cut from the crystal at rev-vdW-DF2's lattice (a = 4.094 Å), and is 7.3 Å thick, with its lowest 50% of atoms held and Al and Sc outermost. In rev-vdW-DF2 it had the lowest surface energy of 9 endings of 5 low-index faces that aren't polar, each in its smallest cell, at chemical potentials midway between those of the film's equilibria with its two neighbouring solids. In rev-vdW-DF2's tests of this slab with Cl, CO and an adatom, a finer k-mesh than the energies' moved an energy of adsorption by up to 0.03 eV (2.3%), a wider cell (where the site was the same) by 0.04 eV (2.8%), and more held layers by 0.11 eV (7.6%), where the percentages are of those energies' mean size.", "method": "Plane-wave PAW DFT in our DFT code. rev-vdW-DF2 made the structures and vibrations, from starts that learned potentials proposed, and r²SCAN+rVV10, optB88-vdW and RPBE are single points on those structures. optB88-vdW is close kin to rev-vdW-DF2, so their agreement shows little. RPBE has no dispersion, so it binds large fragments too weakly, to the slab and to each other. A star marks what is adsorbed. Energies are electronic, with no zero-point energy unless they say so. PET-MAD ran with D3 dispersion. The slab is Al84Sc28, with its lowest 56 atoms held, in a cell of 2.03 nm² by 30 Å, with a dipole correction. Its k-mesh is 2×2 shifted for structures and 2×2 shifted for energies, which are extrapolated from a Gaussian smearing of 0.2 eV. Each energy had a search for lower electronic states. rev-vdW-DF2's also tested for a magnet, and the other methods have spin only where it found one. In a bond or a structure the slab's atoms are marked (s) and the layer's (l), and z is from the slab's highest atom under the layer alone. Atoms count as bonded within 1.22 times the sum of their covalent radii plus 0.1 Å, and hollows of different stacking aren't told apart. Wavenumbers are with the slab held still, so by the reduced mass the stretch of a bond to one of its atoms is too low, by up to about half where that atom is much the lighter. The layer is held still too, so the stretch of a heavy atom's bond to one of its light atoms can be several times too low. The layer's copies are spectators, and whatever the equation names is added to them. Every structure has that same count, which stay whole on the slab but are arranged anew, and its energy is taken against the layer alone, as its own search arranged it, which needn't be the lowest way. What is added can squeeze the spectators into the rest of a small cell, which can cost more than on a wide face at this coverage. Only a metal atom that is added, bare or in a complex, may bond to spectators, and not if one of its ligands is their like. Any other bond to one counts as another species, and so as another step. Whether such a layer would form, or last at a process's temperature, isn't tested here. Each reactant and product is at its lowest found, in a cell of its own with the whole layer. But Al(CH3CH(CH2)CH3)3* was sought by landing the free molecule, so a lower form may lie behind a barrier. A path may pass through such a form, and the values still count from the given one.", "the_layer_alone_in_rev-vdW-DF2": {"copies_by_their_bonds": {"Cl to 1 Al and 1 Sc": 10, "Cl to 2 Al and 1 Sc": 4}}, "search": "The learned potential PET-MAD began 18 scans and 40 guesses with the bonds half made, tried tops in 112 further arrangements of the spectators, and refined the lowest. DFT tried 3 of its lowest paths, and a lower one may exist. Moves between sites, of the spectators too, are taken to be faster than the step.", "known_errors": ["Against 15 barriers of small molecules on Ru, Rh, Ir and NiAl, derived from measurements (three are those of functionals that match molecular beams, one of them RPBE), the mean absolute error was 0.41 eV (46% of the mean size) in rev-vdW-DF2, 0.50 (55%) in r²SCAN+rVV10, 0.35 (39%) in optB88-vdW and 0.16 (18%) in RPBE. On average rev-vdW-DF2 put the 7 from the gas 0.56 eV (77%) too low, the 5 splittings on the surface 0.29 eV (31%) too low and the 3 recombinations 0.28 eV (22%) too high. In rev-vdW-DF2, 29 differences between them of over 0.2 eV (0.87 on average) were 58% off, and 86% had the right sign. So rev-vdW-DF2 missed our pass mark (0.2 eV and 25%, with differences under 50% off and 85% right in sign). RPBE met it. Trends between faces are barely tested. No measured case had a halogen, a precursor or a large ligand, or was on Mo or a silicide.", "In all 26 whole reactions that were checked against tabulated enthalpies (of metal halides, carbonyls and RuO₄), all four methods put the way from the gaseous precursor to the film too far uphill, by a mean 1.6 to 1.9 eV a molecule (47% to 57% of the mean size). Their spread doesn't show this error, and how it's shared among the steps is unknown.", "That check is of clean faces. Among spectators only two values were checked, water's binding among O on Ru and CO's barrier to burning among O on Rh (with 0.44 of a layer, against the measured 0.5), and the mean absolute error was 0.18 eV (20% of the mean size) in rev-vdW-DF2, 0.33 (37%) in r²SCAN+rVV10, 0.18 (21%) in optB88-vdW and 0.27 (30%) in RPBE. These are too few for a pass.", "A lower arrangement may exist. A fragment that is no step's reactant has seldom had such a start.", "Of 161 random states and tops on covered faces, a search twice as long from another seed found one lower by over 0.1 eV for 29 (18%), by 1.12 eV at most, and only a higher one for 25. It found one for 1 of the 2 that had none.", "In 14 random cases with no spin in the narrower cells, VASP's r²SCAN+rVV10 gave the saddles' heights over their two ends within 0.008 eV of this program's on average (1.0% of their mean size), and 0.04 eV at worst."], "outcome": "The top is a saddle that was converged on DFT's forces, with a negative curvature along its mode. DFT relaxations from its two sides gave the structures before and after it. Those could stop at 0.05 eV/Å, so either may be a shelf and no true minimum.", "top_above_the_reactants_eV": {"covered": {"rev-vdW-DF2": 0.8, "r²SCAN+rVV10": 0.9, "optB88-vdW": 0.82, "RPBE": 0.89, "range": "0.10 eV, 12% of their mean size (0.10 eV without RPBE)"}, "clean": {"rev-vdW-DF2": 0.26, "r²SCAN+rVV10": 0.24, "optB88-vdW": 0.3, "RPBE": 0.31}}, "top_above_the_free_molecule_eV": {"covered": {"rev-vdW-DF2": -0.07, "r²SCAN+rVV10": 0.02, "optB88-vdW": -0.39, "RPBE": 1.75, "range": "2.14 eV, 384% of their mean size (0.41 eV without RPBE)", "signs": "differ, but only by RPBE's"}, "clean": {"rev-vdW-DF2": -1.31, "r²SCAN+rVV10": -1.35, "optB88-vdW": -1.39, "RPBE": 0.68}}, "rise_of_the_top_from_the_clean_face_eV": {"rev-vdW-DF2": 1.24, "r²SCAN+rVV10": 1.37, "optB88-vdW": 1.0, "RPBE": 1.07, "range": "0.37 eV, 32% of their mean size (0.37 eV without RPBE)", "signs": "agree"}, "rates": {"about": "By transition-state theory, at kT/h over the highest in free energy of the top and the two sides, with no tunnelling, diffusion or count of equivalent paths. Where two fragments meet, a constant is per site, and is to be multiplied by both coverages. The adsorbate's atoms vibrate harmonically on a rigid slab, with imaginary modes and those under 50 cm⁻¹ raised to that, which understates the entropy of what is loosely bound. They leave out the layer's own vibrations and the entropy of its arrangements. The products apart have no energy here, so no rise to them is counted.", "°C": [200, 300, 400], "forward": {"rev-vdW-DF2_zero_point_change_to_the_top_eV": 0.01, "rev-vdW-DF2_prefactor_over_the_top_at_300_°C_per_s": "3.1e+12", "log10_rate_constant_per_s": {"rev-vdW-DF2": [3.9, 5.4, 6.5], "r²SCAN+rVV10": [2.8, 4.5, 5.8], "optB88-vdW": [3.7, 5.3, 6.4], "RPBE": [2.9, 4.6, 5.8], "range": [1.1, 0.9, 0.7], "range_without_RPBE": [1.1, 0.9, 0.7]}}, "from_the_gas": {"about": "Of an ideal gas that is trapped at every collision, and then either leaves or takes this step, on 15 sites a nm². It assumes a free way to where the path begins, which may be a ready hole in the layer, so the real chance may be orders of magnitude lower.", "collisions_per_site_and_s_at_10_Pa": [5700.0, 5200.0, 4800.0], "log10_chance_per_collision_if_the_way_in_is_free": {"rev-vdW-DF2": [-6.4, -6.3, -6.2], "r²SCAN+rVV10": [-7.4, -7.1, -6.9], "optB88-vdW": [-3.0, -3.5, -3.8], "RPBE": [-25.9, -22.4, -19.9], "range": [22.9, 18.9, 16.1], "range_without_RPBE": [4.4, 3.6, 3.1]}}}, "in_rev-vdW-DF2": {"apart": {"Al(CH3CH(CH2)CH3)3*": "it lies clear of the slab; Al to a spectator's Cl"}, "along_the_path": {"before": {"eV_against_the_top_on_the_structures_mesh": -0.74, "parting_Al1–C15_Å": 2.04, "bonded": "no bond to the slab; Al to a spectator's Cl"}, "top": {"eV_against_the_top_on_the_structures_mesh": 0.0, "parting_Al1–C15_Å": 2.31, "bonded": "C to 1 Al; Al to a spectator's Cl"}, "after": {"eV_against_the_top_on_the_structures_mesh": -0.89, "parting_Al1–C15_Å": 4.57, "bonded": "C to 1 Al and 1 Sc; H to 1 Sc; Al to a spectator's Cl (×2)"}}, "at_the_top": {"bonds_to_the_slab_Å": {"C15–Al(s)": [2.39]}, "own_bonds_Å": {"Al1–C2": 1.98, "C2–C5": 1.54, "C5–C7": 1.53, "C5–C11": 1.53, "Al1–C15": 2.31, "C15–C18": 1.53, "C18–C20": 1.53, "C18–C24": 1.53, "Al1–C28": 1.98, "C28–C31": 1.54, "C31–C33": 1.53, "C31–C37": 1.53}, "bader_charge_e": 0.19, "bader_charges_e": {"Al1": 2.21, "C2": -0.68, "C5": 0.09, "C7": 0.02, "C11": 0.03, "C15": -0.75, "C18": 0.09, "C20": 0.02, "C24": 0.02, "C28": -0.68, "C31": 0.09, "C33": 0.02, "C37": 0.03}, "work_function_eV": {"the_layer_alone": 4.98, "with_it": 4.83}, "wavenumbers_cm-1": "385i 25 37 47 49 51 63 71 91 98 110 115 124 127 150 152 178 208 232 236 248 258 260 269 304 309 344 349 372 379 385 405 414 430 574 592 606 659 675 790 804 805 812 877 896 899 910 924 930 936 940 941 947 999 1009 1054 1058 1094 1142 1143 1146 1163 1163 1166 1190 1192 1297 1299 1310 1312 1314 1319 1329 1345 1347 1354 1364 1366 1379 1385 1389 1429 1432 1432 1436 1438 1440 1447 1450 1451 1452 1454 1455 2879 2888 2891 2914 2919 2921 2923 2929 2932 2933 2936 2942 2947 2953 2984 2984 2991 2991 2992 2996 2999 3002 3009 3012 3013 3017 3057", "to_the_nearest_spectators_Å": ["Al1–Cl(l) 2.38", "H16–Cl(l) 2.59", "H19–Cl(l) 2.65"], "structure_Å": "Al1 0.00 0.00 3.92; C2 1.87 0.14 4.55; H3 2.51 0.42 3.70; H4 1.89 1.03 5.21; C5 2.55 -1.02 5.32; H6 1.90 -1.30 6.17; C7 2.75 -2.28 4.47; H8 1.81 -2.71 4.11; H9 3.37 -2.05 3.58; H10 3.28 -3.06 5.04; C11 3.89 -0.56 5.89; H12 3.77 0.32 6.55; H13 4.58 -0.28 5.08; H14 4.38 -1.36 6.47; C15 -0.51 1.87 2.66; H16 -1.35 1.20 2.45; H17 0.49 1.66 2.25; C18 -0.71 3.11 3.55; H19 -0.65 4.01 2.91; C20 0.39 3.29 4.61; H21 0.29 4.28 5.08; H22 0.30 2.54 5.41; H23 1.39 3.22 4.17; C24 -2.09 3.09 4.21; H25 -2.28 4.05 4.72; H26 -2.16 2.30 4.97; H27 -2.89 2.94 3.48; C28 -1.63 -0.44 4.95; H29 -2.48 0.09 4.48; H30 -1.53 0.02 5.96; C31 -2.00 -1.93 5.12; H32 -2.00 -2.40 4.12; C33 -0.98 -2.67 5.98; H34 -1.25 -3.73 6.09; H35 0.03 -2.64 5.54; H36 -0.92 -2.23 6.99; C37 -3.41 -2.08 5.69; H38 -4.16 -1.59 5.05; H39 -3.48 -1.63 6.69; H40 -3.69 -3.14 5.78; Al(s) -0.96 2.40 0.38; Cl(l) 0.06 -1.71 2.27; Cl(l) -3.38 -0.23 1.69; Cl(l) -2.64 5.35 1.78"}}, "notes": ["Al(CH3CH(CH2)CH3)3* is bound differently on the clean face (Al to 1 Al and 1 Sc; C to 1 Sc; H to 1 Sc), so the two faces' values are of unlike states.", "The two faces' tops are bound in unlike ways, so their difference includes a change of path.", "In RPBE the reactant lies above the free molecule at this structure, so barriers and rates from that state mean little there."], "doubts": ["The barrier to getting through the layer from the gas has no estimate here, and may be what limits this step."], "run_times": ["a search for a fragment's layers with the learned potential PET-MAD (147 atoms): 6,198 s on 16 vCPUs (Intel Xeon).", "anneals by molecular dynamics, and relaxations with a learned potential, and not DFT (126 atoms): 127 s on one shared H100.", "relaxations with a learned potential, and not DFT (126 atoms): 2 s on one shared H100.", "rev-vdW-DF2 relaxation of a slab in our DFT code, 5 runs (126 atoms): 102 to 357 s each on 16 vCPUs (AMD EPYC, Intel Xeon).", "rev-vdW-DF2 single point on a slab in our DFT code, with a search for lower electronic states, 4 runs (126 to 166 atoms): 77 to 225 s each on 16 vCPUs (AMD EPYC, Intel Xeon).", "a search for a fragment's poses with the learned potential PET-MAD (152 atoms): 2,147 s on 16 vCPUs (Intel Xeon).", "a search for a step's saddles with the learned potential PET-MAD, 2 runs (152 to 166 atoms): 3,283 to 5,567 s each on 16 vCPUs (AMD EPYC, Intel Xeon).", "a search for a fragment's poses among spectators with the learned potential PET-MAD (166 atoms): 3,144 s on 16 vCPUs (Intel Xeon).", "rev-vdW-DF2 search for a saddle and its ends in our DFT code, with the learned potential PET-MAD choosing the steps (166 atoms): 5,684 s on 16 vCPUs (Intel Xeon).", "r²SCAN+rVV10 single point on a slab in our DFT code, with a search for lower electronic states, 2 runs (126 to 166 atoms): 174 to 178 s each on 16 vCPUs (AMD EPYC).", "optB88-vdW single point on a slab in our DFT code, with a search for lower electronic states, 2 runs (126 to 166 atoms): 37 to 68 s each on 16 vCPUs (AMD EPYC).", "RPBE single point on a slab in our DFT code, with a search for lower electronic states, 2 runs (126 to 166 atoms): 52 to 68 s each on 16 vCPUs (Intel Xeon).", "rev-vdW-DF2 force constants of an adsorbate by finite differences in our DFT code, 7 runs (166 atoms): 921 to 2,086 s each on 16 vCPUs (AMD EPYC, Intel Xeon)."]}